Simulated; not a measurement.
{"formula": "LaNiIn", "space_group": "P-62m", "property": "shifts of the vibrations at Γ with pressure", "method": {"name": "harmonic modes at Γ, from force constants by perturbation theory in r²SCAN, in cells with 2% less and more volume, with the shape and atoms relaxed", "program": "The DFT code, with our own scripts for the modes and their slopes", "known_error": "In our only test on a metal, Sb, the slope was nearly twice the measured one, while in 14 insulators without moments, half of 62 measured slopes, all under 10 cm⁻¹ per GPa, were met within 0.4."}, "notes": ["A Grüneisen parameter is −d ln ν/d ln V, and a slope is that times the frequency over the bulk modulus, both at zero pressure and 0 K.", "In our tests, two codes' Grüneisen parameters differed by up to 0.15 for lines above 170 cm⁻¹, and mostly by up to 0.4 for those from 90 to 150, and none under 90 was compared. For a line near 90 cm⁻¹ that pressure softens fast, they were −5.9 and −4.4.", "In our tests on 20 non-magnetic metals in r²SCAN, 1.5 times the k-points along each axis changed the highest line's Grüneisen parameter by 3% or less in 18, and by 10 and 14% in the other two.", "The k-points can move a metal's low modes far: in our tests a denser mesh raised one by half in one metal, and made a large imaginary one real in another.", "The remaining notes are on the crystal's structure and ground state.", "A real form can lie above another if it is made at high pressure or temperature. DFT can also misrank two forms, as r²SCAN puts rutile above anatase, and hcp Co above bcc."], "caution": "Some of these results are doubtful; see the notes after them.", "structure": {"cell": {"a": 7.587, "c": 4.035}, "sites": [["La", "3f", 0.4177, 0, 0], ["Ni", "1a", 0, 0, 0], ["Ni", "2d", "1/3", "2/3", 0.5], ["In", "3g", 0.7595, 0, 0.5]], "relaxed_in": "r²SCAN", "starting_structure": "a calculated one from the Materials Project"}, "values": {"highest_mode_slope_cm-1_per_GPa": 5.0, "highest_mode_gruneisen_parameter": 2.12, "least_gruneisen_parameter_of_modes_from_50_cm-1": 1.3, "modes": [{"frequency_cm-1": 76, "symmetry": "A2′", "allowed_in": "neither Raman nor infrared", "gruneisen_parameter": 1.3, "slope_cm-1_per_GPa": 1.3, "kinetic_energy_and_motion": "In 69%, La 31%"}, {"frequency_cm-1": 78, "symmetry": "E′", "allowed_in": "Raman and infrared", "gruneisen_parameter": 1.4, "slope_cm-1_per_GPa": 1.4, "kinetic_energy_and_motion": "La 62%, In 21%, Ni 17%"}, {"frequency_cm-1": 81, "symmetry": "E″", "allowed_in": "Raman", "gruneisen_parameter": 2.0, "slope_cm-1_per_GPa": 2.1, "kinetic_energy_and_motion": "La 94%"}, {"frequency_cm-1": 86, "symmetry": "A1′", "allowed_in": "Raman", "gruneisen_parameter": 1.8, "slope_cm-1_per_GPa": 2.1, "kinetic_energy_and_motion": "La 73%, In 27%"}, {"frequency_cm-1": 92, "symmetry": "E′", "allowed_in": "Raman and infrared", "gruneisen_parameter": 3.6, "slope_cm-1_per_GPa": 4.4, "kinetic_energy_and_motion": "Ni 80%"}, {"frequency_cm-1": 98, "symmetry": "E′", "allowed_in": "Raman and infrared", "gruneisen_parameter": 2.6, "slope_cm-1_per_GPa": 3.4, "kinetic_energy_and_motion": "Ni 40%, In 37%, La 24%"}, {"frequency_cm-1": 102, "symmetry": "E′", "allowed_in": "Raman and infrared", "gruneisen_parameter": 2.4, "slope_cm-1_per_GPa": 3.1, "kinetic_energy_and_motion": "Ni 94%"}, {"frequency_cm-1": 103, "symmetry": "A1″", "allowed_in": "neither Raman nor infrared", "gruneisen_parameter": 1.6, "slope_cm-1_per_GPa": 2.1, "kinetic_energy_and_motion": "Ni 100%"}, {"frequency_cm-1": 108, "symmetry": "A2″", "allowed_in": "infrared", "gruneisen_parameter": 1.7, "slope_cm-1_per_GPa": 2.5, "kinetic_energy_and_motion": "Ni 88%"}, {"frequency_cm-1": 111, "symmetry": "E″", "allowed_in": "Raman", "gruneisen_parameter": 1.8, "slope_cm-1_per_GPa": 2.6, "kinetic_energy_and_motion": "In 94%"}, {"frequency_cm-1": 122, "symmetry": "A2″", "allowed_in": "infrared", "gruneisen_parameter": 1.9, "slope_cm-1_per_GPa": 3.1, "kinetic_energy_and_motion": "La 53%, In 30%, Ni 17%"}, {"frequency_cm-1": 133, "symmetry": "E′", "allowed_in": "Raman and infrared", "gruneisen_parameter": 2.2, "slope_cm-1_per_GPa": 3.8, "kinetic_energy_and_motion": "In 51%, Ni 32%, La 17%"}, {"frequency_cm-1": 140, "symmetry": "A2′", "allowed_in": "neither Raman nor infrared", "gruneisen_parameter": 1.5, "slope_cm-1_per_GPa": 2.7, "kinetic_energy_and_motion": "La 69%, In 31%"}, {"frequency_cm-1": 146, "symmetry": "E′", "allowed_in": "Raman and infrared", "gruneisen_parameter": 1.7, "slope_cm-1_per_GPa": 3.2, "kinetic_energy_and_motion": "In 41%, La 41%, Ni 18%"}, {"frequency_cm-1": 156, "symmetry": "A1′", "allowed_in": "Raman", "gruneisen_parameter": 1.8, "slope_cm-1_per_GPa": 3.6, "kinetic_energy_and_motion": "In 73%, La 27%"}, {"frequency_cm-1": 179, "symmetry": "A2″", "allowed_in": "infrared", "gruneisen_parameter": 2.12, "slope_cm-1_per_GPa": 5.0, "kinetic_energy_and_motion": "Ni 76%, In 23%"}], "bulk_modulus_GPa": 76, "percent_change_of_axes_for_1_percent_of_volume": {"a": 0.38, "c": 0.23}}, "ground_state": {"method": "r²SCAN", "program": "dft", "energy_above_hull_meV_per_atom": 41, "magnetic_order": "none"}, "notes_on_the_results": {"notes": ["If it's really a metal, free electrons largely hide the infrared lines.", "A separate calculation of its harmonic spectrum, by frozen waves, found no imaginary mode at its own wavevectors.", "The remaining notes are on the crystal's structure and ground state.", "The crystal lies 41 meV per atom above another structure of this formula, one from OQMD in space group C2/m."]}, "run_times": {"this_property": ["r²SCAN relaxation in a fixed cell, 7 runs (9 atoms, 588 k-points): from 11 s (1 step) to 18 s (2 steps) on 16 vCPUs (AMD EPYC), summing to 1.7 min.", "r²SCAN DFPT Γ-point phonons with their ground state, 3 runs (9 atoms, 588 k-points): 18 to 21 min each on 16 vCPUs (AMD EPYC), summing to 57 min.", "Together these used 16 vCPU-hours."]}}